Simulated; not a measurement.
{"material": "monolayer PtTe₂ on Nb(110)", "family": "contacts to monolayer semiconductors", "design": {"channel": "1T-PtTe2", "contact": "Nb", "face": null}, "system": "monolayer PtTe₂ on Nb(110)", "channel": "PtTe₂", "contact": "Nb", "contact_structure": "bcc", "contact_face": "(110)", "method": "One unstrained sheet on a slab of the contact, relaxed in r²SCAN+rVV10 by our DFT code, with 0.1 eV of Gaussian smearing, from a structure that the learned potential PET-MAD had chosen and relaxed. The free sheet's HSE06 band edges, with spin–orbit shifts from r²SCAN in VASP, are placed by the electrostatic potential at the sheet's innermost atoms. The values are the cells' weighted mean.", "check_against_measurements": {"summary": "Against published spectra of 18 monolayers on clean conductors (such as those of Bruix et al.), hole barriers were 0.20 eV off (root mean square, and 0.64 at worst), and the change from one channel to another 0.13 eV off, while three monolayer transistors' electron barriers (Xing et al. and Liu et al.) were 0.16 to 0.63 eV under the calculated ones. The change from one contact to another is much less sure: in those spectra it was 0.23 eV off, no better than predicting no change (0.20), and in devices, mostly of thicker flakes that were calculated as one sheet, it was 0.34 eV off against 0.42, a gain that rests on one laboratory's series, with only 5 of 14 large calculated changes measured at half their size or more. One more measured contact gave no result, as its relaxation didn't settle. A later comparison, with one spectrum each of MoSSe, WSSe, PtTe₂, phosphorene, arsenene and PbI₂ (such as that of Sakano et al.), was worse: their hole barriers were 0.38 eV off (0.73 for phosphorene), and a change of channel 0.41 eV, against 0.73 for predicting none. Beyond those, only the dichalcogenides of Mo and W, PtSe₂, InSe and GaSe were compared. The other properties, the metallic compounds and most of the other contacts weren't.", "properties": {"electron barrier": {"bar": "missed, with an error of 0.23 eV in a change of contact in spectra, against 0.20 for predicting no change, though it met the bar in devices and, over all the spectra, for a change of channel", "least_change_taken_as_resolved": "0.45 eV"}, "hole barrier": {"bar": "missed, with an error of 0.23 eV in a change of contact in spectra, against 0.20 for predicting no change, though it met the bar in devices and, over all the spectra, for a change of channel", "least_change_taken_as_resolved": "0.45 eV"}}, "failed": {"a barrier's change between two contacts, against spectra": "an error in a change of 0.23 eV, against a bar of 0.40 and 0.20 for predicting no change, though it beat that against devices"}}, "limits": "This is an ideal, clean and static contact to an undoped sheet, unlike a metal that is evaporated straight onto one. The free sheet's edges are moved rigidly, which leaves out the contact's screening of the gap and the mixing of their states. Barriers read from transistors can be far lower. Only pure Fe, Co and Ni have spin, and no charge density wave is looked for, though a contact's free top layer can relax into one. The sheet can shift one thin slab's work function by up to about 0.3 eV.", "caution": "Some of these results are doubtful; see the notes after them.", "definitions": "The electron barrier is the sheet's conduction edge less the Fermi level, and the hole barrier the Fermi level less its valence edge. The spacing is between the two facing planes of atoms. The work of separation parts the two without letting either relax.", "free_sheet": {"structure": "1T", "lattice_A": [3.959, 3.959], "ionisation_energy_eV": 4.578, "electron_affinity_eV": 3.926}, "values": {"electron_barrier_eV": 1.035, "hole_barrier_eV": -0.384, "work_function_of_slab_underside_eV": 4.665, "vacuum_level_change_on_adding_sheet_eV": 0.003, "rigid_work_of_separation_J_per_m2": 2.016, "spacing_between_outer_planes_A": 2.462}, "cells": [{"contact_thickness": "4 planes", "contact_strains": [0.0405, -0.0443], "area_A2": 122.14, "weight": 0.5, "values": {"electron_barrier_eV": 1.033, "hole_barrier_eV": -0.382, "work_function_of_slab_underside_eV": 4.674, "vacuum_level_change_on_adding_sheet_eV": -0.008, "rigid_work_of_separation_J_per_m2": 2.003, "spacing_between_outer_planes_A": 2.461}, "largest_force_eV_per_A": 0.025, "structure_from_learned_potential": {"cell_A": [[-1.979, 10.285, 0.0], [-11.876, 0.0, 0.0], [0.0, 0.0, 26.449]], "symbols": ["Te", "Pt", "Te", "Te", "Pt", "Te", "Te", "Pt", "Te", "Te", "Pt", "Te", "Te", "Pt", "Te", "Te", "Pt", "Te", "Te", "Pt", "Te", "Te", "Pt", "Te", "Te", "Pt", "Te", "Nb", "Nb", "Nb", "Nb", "Nb", "Nb", "Nb", "Nb", "Nb", "Nb", "Nb", "Nb", "Nb", "Nb", "Nb", "Nb", "Nb", "Nb", "Nb", "Nb", "Nb", "Nb", "Nb", "Nb", "Nb", "Nb", "Nb", "Nb", "Nb", "Nb", "Nb", "Nb", "Nb", "Nb", "Nb", "Nb", "Nb", "Nb", "Nb", "Nb", "Nb", "Nb", "Nb", "Nb", "Nb", "Nb", "Nb", "Nb", "Nb", "Nb", "Nb", "Nb", "Nb", "Nb", "Nb", "Nb", "Nb", "Nb", "Nb", "Nb", "Nb", "Nb", "Nb", "Nb"], "positions_A": [[-17.072, 6.708, 19.395], [-17.047, 8.983, 17.913], [-15.021, 7.834, 16.573], [-19.037, 10.116, 19.316], [-19.023, 12.398, 17.897], [-17.042, 11.364, 16.393], [-21.003, 13.464, 19.361], [-20.987, 15.766, 17.899], [-18.987, 14.689, 16.452], [-13.049, 6.631, 19.419], [-13.039, 8.933, 18.048], [-11.047, 7.687, 16.488], [-15.1, 10.128, 19.387], [-15.062, 12.389, 17.975], [-13.082, 11.221, 16.48], [-17.063, 13.525, 19.449], [-17.036, 15.826, 18.01], [-15.064, 14.672, 16.533], [-9.066, 6.584, 19.366], [-9.101, 8.908, 17.908], [-7.135, 7.729, 16.388], [-11.009, 10.057, 19.388], [-11.066, 12.3, 17.925], [-9.054, 11.214, 16.254], [-13.025, 13.452, 19.419], [-13.032, 15.725, 17.995], [-10.985, 14.506, 16.307], [-11.925, 7.756, 13.911], [-8.948, 7.746, 14.016], [-5.878, 7.677, 13.904], [-2.945, 7.703, 13.883], [-9.972, 5.237, 13.931], [-6.933, 5.183, 14.158], [-3.934, 5.11, 13.988], [-1.008, 5.156, 13.916], [-10.897, 2.576, 13.986], [-7.934, 2.606, 14.01], [-4.925, 2.544, 14.149], [-1.963, 2.554, 14.027], [-8.935, 0.008, 13.968], [-5.906, -0.072, 13.9], [-2.907, -0.064, 13.911], [0.032, -0.009, 13.954], [-12.865, 8.999, 11.63], [-9.896, 8.999, 11.63], [-6.928, 8.999, 11.63], [-3.959, 8.999, 11.63], [-10.886, 6.428, 11.63], [-7.917, 6.428, 11.63], [-4.948, 6.428, 11.63], [-1.979, 6.428, 11.63], [-11.876, 3.857, 11.63], [-8.907, 3.857, 11.63], [-5.938, 3.857, 11.63], [-2.969, 3.857, 11.63], [-9.896, 1.286, 11.63], [-6.928, 1.286, 11.63], [-3.959, 1.286, 11.63], [-0.99, 1.286, 11.63], [0.0, 0.0, 9.254], [-8.907, 0.0, 9.254], [-5.938, 0.0, 9.254], [-2.969, 0.0, 9.254], [-11.876, 7.714, 9.254], [-8.907, 7.714, 9.254], [-5.938, 7.714, 9.254], [-2.969, 7.714, 9.254], [-0.99, 5.142, 9.254], [-9.896, 5.142, 9.254], [-6.928, 5.142, 9.254], [-3.959, 5.142, 9.254], [-10.886, 2.571, 9.254], [-7.917, 2.571, 9.254], [-4.948, 2.571, 9.254], [-1.979, 2.571, 9.254], [-0.99, 1.286, 7.0], [-9.896, 1.286, 7.0], [-6.928, 1.286, 7.0], [-3.959, 1.286, 7.0], [-12.865, 8.999, 7.0], [-9.896, 8.999, 7.0], [-6.928, 8.999, 7.0], [-3.959, 8.999, 7.0], [-1.979, 6.428, 7.0], [-10.886, 6.428, 7.0], [-7.917, 6.428, 7.0], [-4.948, 6.428, 7.0], [-11.876, 3.857, 7.0], [-8.907, 3.857, 7.0], [-5.938, 3.857, 7.0], [-2.969, 3.857, 7.0]]}, "structure_after_dft": {"cell_A": [[-1.979, 10.285, 0.0], [-11.876, 0.0, 0.0], [0.0, 0.0, 26.449]], "symbols": ["Te", "Pt", "Te", "Te", "Pt", "Te", "Te", "Pt", "Te", "Te", "Pt", "Te", "Te", "Pt", "Te", "Te", "Pt", "Te", "Te", "Pt", "Te", "Te", "Pt", "Te", "Te", "Pt", "Te", "Nb", "Nb", "Nb", "Nb", "Nb", "Nb", "Nb", "Nb", "Nb", "Nb", "Nb", "Nb", "Nb", "Nb", "Nb", "Nb", "Nb", "Nb", "Nb", "Nb", "Nb", "Nb", "Nb", "Nb", "Nb", "Nb", "Nb", "Nb", "Nb", "Nb", "Nb", "Nb", "Nb", "Nb", "Nb", "Nb", "Nb", "Nb", "Nb", "Nb", "Nb", "Nb", "Nb", "Nb", "Nb", "Nb", "Nb", "Nb", "Nb", "Nb", "Nb", "Nb", "Nb", "Nb", "Nb", "Nb", "Nb", "Nb", "Nb", "Nb", "Nb", "Nb", "Nb", "Nb"], "positions_A": [[-17.084, 6.681, 19.358], [-17.048, 8.969, 17.918], [-15.058, 7.838, 16.565], [-19.053, 10.103, 19.271], [-19.011, 12.389, 17.86], [-17.029, 11.343, 16.376], [-20.994, 13.458, 19.297], [-20.985, 15.758, 17.881], [-18.984, 14.691, 16.429], [-13.085, 6.673, 19.363], [-13.069, 8.953, 17.998], [-11.053, 7.747, 16.463], [-15.112, 10.163, 19.331], [-15.055, 12.407, 17.924], [-13.076, 11.249, 16.434], [-17.08, 13.532, 19.371], [-17.047, 15.834, 17.976], [-15.086, 14.696, 16.525], [-9.08, 6.543, 19.316], [-9.098, 8.9, 17.871], [-7.131, 7.726, 16.4], [-11.003, 10.061, 19.296], [-11.049, 12.317, 17.863], [-9.048, 11.259, 16.206], [-13.004, 13.486, 19.308], [-13.056, 15.777, 17.944], [-10.985, 14.541, 16.264], [-11.912, 7.739, 13.857], [-8.953, 7.755, 14.017], [-5.866, 7.709, 13.926], [-2.939, 7.725, 13.834], [-9.946, 5.225, 13.871], [-6.925, 5.172, 14.122], [-3.92, 5.143, 13.983], [-0.973, 5.124, 13.868], [-10.86, 2.587, 13.953], [-7.941, 2.596, 13.969], [-4.966, 2.554, 14.125], [-1.987, 2.565, 14.027], [-8.926, 0.007, 13.953], [-5.898, -0.094, 13.887], [-2.972, -0.041, 13.848], [-0.003, 0.004, 13.901], [-12.865, 8.999, 11.642], [-9.896, 8.999, 11.642], [-6.928, 8.999, 11.642], [-3.959, 8.999, 11.642], [-10.886, 6.428, 11.642], [-7.917, 6.428, 11.642], [-4.948, 6.428, 11.642], [-1.979, 6.428, 11.642], [-11.876, 3.857, 11.642], [-8.907, 3.857, 11.642], [-5.938, 3.857, 11.642], [-2.969, 3.857, 11.642], [-9.896, 1.286, 11.642], [-6.928, 1.286, 11.642], [-3.959, 1.286, 11.642], [-0.99, 1.286, 11.642], [0.0, 0.0, 9.291], [-8.907, 0.0, 9.291], [-5.938, 0.0, 9.291], [-2.969, 0.0, 9.291], [-11.876, 7.714, 9.291], [-8.907, 7.714, 9.291], [-5.938, 7.714, 9.291], [-2.969, 7.714, 9.291], [-0.99, 5.142, 9.291], [-9.896, 5.142, 9.291], [-6.928, 5.142, 9.291], [-3.959, 5.142, 9.291], [-10.886, 2.571, 9.291], [-7.917, 2.571, 9.291], [-4.948, 2.571, 9.291], [-1.979, 2.571, 9.291], [-0.99, 1.286, 7.048], [-9.896, 1.286, 7.048], [-6.928, 1.286, 7.048], [-3.959, 1.286, 7.048], [-12.865, 8.999, 7.048], [-9.896, 8.999, 7.048], [-6.928, 8.999, 7.048], [-3.959, 8.999, 7.048], [-1.979, 6.428, 7.048], [-10.886, 6.428, 7.048], [-7.917, 6.428, 7.048], [-4.948, 6.428, 7.048], [-11.876, 3.857, 7.048], [-8.907, 3.857, 7.048], [-5.938, 3.857, 7.048], [-2.969, 3.857, 7.048]]}}, {"contact_thickness": "5 planes", "contact_strains": [0.0405, -0.0443], "area_A2": 122.14, "weight": 0.5, "values": {"electron_barrier_eV": 1.037, "hole_barrier_eV": -0.386, "work_function_of_slab_underside_eV": 4.656, "vacuum_level_change_on_adding_sheet_eV": 0.014, "rigid_work_of_separation_J_per_m2": 2.03, "spacing_between_outer_planes_A": 2.463}, "largest_force_eV_per_A": 0.021, "structure_from_learned_potential": {"cell_A": [[-1.979, 10.285, 0.0], [-11.876, 0.0, 0.0], [0.0, 0.0, 28.794]], "symbols": ["Te", "Pt", "Te", "Te", "Pt", "Te", "Te", "Pt", "Te", "Te", "Pt", "Te", "Te", "Pt", "Te", "Te", "Pt", "Te", "Te", "Pt", "Te", "Te", "Pt", "Te", "Te", "Pt", "Te", "Nb", "Nb", "Nb", "Nb", "Nb", "Nb", "Nb", "Nb", "Nb", "Nb", "Nb", "Nb", "Nb", "Nb", "Nb", "Nb", "Nb", "Nb", "Nb", "Nb", "Nb", "Nb", "Nb", "Nb", "Nb", "Nb", "Nb", "Nb", "Nb", "Nb", "Nb", "Nb", "Nb", "Nb", "Nb", "Nb", "Nb", "Nb", "Nb", "Nb", "Nb", "Nb", "Nb", "Nb", "Nb", "Nb", "Nb", "Nb", "Nb", "Nb", "Nb", "Nb", "Nb", "Nb", "Nb", "Nb", "Nb", "Nb", "Nb", "Nb", "Nb", "Nb", "Nb", "Nb", "Nb", "Nb", "Nb", "Nb", "Nb", "Nb", "Nb", "Nb", "Nb", "Nb", "Nb", "Nb", "Nb", "Nb", "Nb", "Nb"], "positions_A": [[-9.088, 0.609, 21.761], [-9.102, 2.88, 20.338], [-7.044, 1.652, 18.655], [-11.102, 4.076, 21.759], [-11.089, 6.376, 20.389], [-9.097, 5.13, 18.838], [-13.149, 7.57, 21.734], [-13.111, 9.831, 20.32], [-11.133, 8.669, 18.828], [-5.19, 0.613, 21.713], [-5.176, 2.914, 20.25], [-3.179, 1.834, 18.796], [-7.114, 4.018, 21.71], [-7.145, 6.34, 20.256], [-5.178, 5.16, 18.734], [-9.056, 7.49, 21.734], [-9.108, 9.734, 20.274], [-7.099, 8.643, 18.61], [-1.255, 0.68, 21.794], [-1.232, 2.982, 20.351], [0.738, 1.83, 18.88], [-3.242, 4.145, 21.742], [-3.22, 6.42, 20.261], [-1.197, 5.277, 18.914], [-5.206, 7.548, 21.667], [-5.193, 9.83, 20.248], [-3.215, 8.797, 18.737], [-11.844, 7.698, 16.299], [-8.932, 7.722, 16.307], [-5.909, 7.647, 16.252], [-2.908, 7.648, 16.254], [-9.943, 5.182, 16.251], [-6.971, 5.176, 16.353], [-3.907, 5.108, 16.249], [-0.969, 5.129, 16.224], [-10.901, 2.583, 16.259], [-7.992, 2.662, 16.27], [-4.955, 2.613, 16.499], [-1.953, 2.541, 16.336], [-8.915, 0.002, 16.326], [-5.953, 0.037, 16.357], [-2.945, -0.026, 16.492], [0.019, -0.019, 16.375], [-12.865, 8.999, 13.991], [-9.896, 8.999, 13.991], [-6.928, 8.999, 13.991], [-3.959, 8.999, 13.991], [-10.886, 6.428, 13.991], [-7.917, 6.428, 13.991], [-4.948, 6.428, 13.991], [-1.979, 6.428, 13.991], [-11.876, 3.857, 13.991], [-8.907, 3.857, 13.991], [-5.938, 3.857, 13.991], [-2.969, 3.857, 13.991], [-9.896, 1.286, 13.991], [-6.928, 1.286, 13.991], [-3.959, 1.286, 13.991], [-0.99, 1.286, 13.991], [0.0, 0.0, 11.619], [-8.907, 0.0, 11.619], [-5.938, 0.0, 11.619], [-2.969, 0.0, 11.619], [-11.876, 7.714, 11.619], [-8.907, 7.714, 11.619], [-5.938, 7.714, 11.619], [-2.969, 7.714, 11.619], [-0.99, 5.142, 11.619], [-9.896, 5.142, 11.619], [-6.928, 5.142, 11.619], [-3.959, 5.142, 11.619], [-10.886, 2.571, 11.619], [-7.917, 2.571, 11.619], [-4.948, 2.571, 11.619], [-1.979, 2.571, 11.619], [-0.99, 1.286, 9.244], [-9.896, 1.286, 9.244], [-6.928, 1.286, 9.244], [-3.959, 1.286, 9.244], [-12.865, 8.999, 9.244], [-9.896, 8.999, 9.244], [-6.928, 8.999, 9.244], [-3.959, 8.999, 9.244], [-1.979, 6.428, 9.244], [-10.886, 6.428, 9.244], [-7.917, 6.428, 9.244], [-4.948, 6.428, 9.244], [-11.876, 3.857, 9.244], [-8.907, 3.857, 9.244], [-5.938, 3.857, 9.244], [-2.969, 3.857, 9.244], [-1.979, 2.571, 7.0], [-10.886, 2.571, 7.0], [-7.917, 2.571, 7.0], [-4.948, 2.571, 7.0], [0.0, 0.0, 7.0], [-8.907, 0.0, 7.0], [-5.938, 0.0, 7.0], [-2.969, 0.0, 7.0], [-2.969, 7.714, 7.0], [-11.876, 7.714, 7.0], [-8.907, 7.714, 7.0], [-5.938, 7.714, 7.0], [-0.99, 5.142, 7.0], [-9.896, 5.142, 7.0], [-6.928, 5.142, 7.0], [-3.959, 5.142, 7.0]]}, "structure_after_dft": {"cell_A": [[-1.979, 10.285, 0.0], [-11.876, 0.0, 0.0], [0.0, 0.0, 28.794]], "symbols": ["Te", "Pt", "Te", "Te", "Pt", "Te", "Te", "Pt", "Te", "Te", "Pt", "Te", "Te", "Pt", "Te", "Te", "Pt", "Te", "Te", "Pt", "Te", "Te", "Pt", "Te", "Te", "Pt", "Te", "Nb", "Nb", "Nb", "Nb", "Nb", "Nb", "Nb", "Nb", "Nb", "Nb", "Nb", "Nb", "Nb", "Nb", "Nb", "Nb", "Nb", "Nb", "Nb", "Nb", "Nb", "Nb", "Nb", "Nb", "Nb", "Nb", "Nb", "Nb", "Nb", "Nb", "Nb", "Nb", "Nb", "Nb", "Nb", "Nb", "Nb", "Nb", "Nb", "Nb", "Nb", "Nb", "Nb", "Nb", "Nb", "Nb", "Nb", "Nb", "Nb", "Nb", "Nb", "Nb", "Nb", "Nb", "Nb", "Nb", "Nb", "Nb", "Nb", "Nb", "Nb", "Nb", "Nb", "Nb", "Nb", "Nb", "Nb", "Nb", "Nb", "Nb", "Nb", "Nb", "Nb", "Nb", "Nb", "Nb", "Nb", "Nb", "Nb", "Nb"], "positions_A": [[-9.079, 0.632, 21.645], [-9.125, 2.927, 20.308], [-7.044, 1.68, 18.605], [-11.148, 4.118, 21.698], [-11.117, 6.39, 20.325], [-9.101, 5.168, 18.814], [-13.163, 7.599, 21.655], [-13.104, 9.846, 20.253], [-11.123, 8.69, 18.767], [-5.182, 0.612, 21.635], [-5.168, 2.906, 20.218], [-3.174, 1.834, 18.76], [-7.107, 3.987, 21.657], [-7.144, 6.335, 20.209], [-5.181, 5.154, 18.725], [-9.051, 7.493, 21.631], [-9.098, 9.746, 20.202], [-7.088, 8.674, 18.552], [-1.27, 0.687, 21.705], [-1.242, 2.983, 20.301], [0.733, 1.853, 18.862], [-3.252, 4.113, 21.69], [-3.224, 6.398, 20.243], [-1.231, 5.274, 18.889], [-5.215, 7.538, 21.604], [-5.181, 9.823, 20.196], [-3.202, 8.778, 18.704], [-11.877, 7.705, 16.234], [-8.92, 7.725, 16.272], [-5.904, 7.634, 16.219], [-2.966, 7.675, 16.185], [-9.924, 5.161, 16.201], [-6.975, 5.185, 16.341], [-3.902, 5.142, 16.252], [-0.964, 5.149, 16.167], [-10.874, 2.558, 16.206], [-7.966, 2.649, 16.207], [-4.948, 2.601, 16.458], [-1.951, 2.577, 16.32], [-8.882, 0.014, 16.279], [-5.954, 0.029, 16.302], [-2.979, -0.014, 16.457], [-0.003, -0.002, 16.367], [-12.865, 8.999, 13.98], [-9.896, 8.999, 13.98], [-6.928, 8.999, 13.98], [-3.959, 8.999, 13.98], [-10.886, 6.428, 13.98], [-7.917, 6.428, 13.98], [-4.948, 6.428, 13.98], [-1.979, 6.428, 13.98], [-11.876, 3.857, 13.98], [-8.907, 3.857, 13.98], [-5.938, 3.857, 13.98], [-2.969, 3.857, 13.98], [-9.896, 1.286, 13.98], [-6.928, 1.286, 13.98], [-3.959, 1.286, 13.98], [-0.99, 1.286, 13.98], [0.0, 0.0, 11.648], [-8.907, 0.0, 11.648], [-5.938, 0.0, 11.648], [-2.969, 0.0, 11.648], [-11.876, 7.714, 11.648], [-8.907, 7.714, 11.648], [-5.938, 7.714, 11.648], [-2.969, 7.714, 11.648], [-0.99, 5.142, 11.648], [-9.896, 5.142, 11.648], [-6.928, 5.142, 11.648], [-3.959, 5.142, 11.648], [-10.886, 2.571, 11.648], [-7.917, 2.571, 11.648], [-4.948, 2.571, 11.648], [-1.979, 2.571, 11.648], [-0.99, 1.286, 9.295], [-9.896, 1.286, 9.295], [-6.928, 1.286, 9.295], [-3.959, 1.286, 9.295], [-12.865, 8.999, 9.295], [-9.896, 8.999, 9.295], [-6.928, 8.999, 9.295], [-3.959, 8.999, 9.295], [-1.979, 6.428, 9.295], [-10.886, 6.428, 9.295], [-7.917, 6.428, 9.295], [-4.948, 6.428, 9.295], [-11.876, 3.857, 9.295], [-8.907, 3.857, 9.295], [-5.938, 3.857, 9.295], [-2.969, 3.857, 9.295], [-1.979, 2.571, 7.057], [-10.886, 2.571, 7.057], [-7.917, 2.571, 7.057], [-4.948, 2.571, 7.057], [0.0, 0.0, 7.057], [-8.907, 0.0, 7.057], [-5.938, 0.0, 7.057], [-2.969, 0.0, 7.057], [-2.969, 7.714, 7.057], [-11.876, 7.714, 7.057], [-8.907, 7.714, 7.057], [-5.938, 7.714, 7.057], [-0.99, 5.142, 7.057], [-9.896, 5.142, 7.057], [-6.928, 5.142, 7.057], [-3.959, 5.142, 7.057]]}}], "notes_on_the_results": {"notes": ["in the slab's own method the sheet's valence edge lies at +0.05 eV from the Fermi level, so with 0.1 eV of smearing holes enter that band and hold the Fermi level there; the hole barrier uses HSE06's edge with its spin–orbit shift, which lies at +0.33 eV from that one", "a negative hole barrier means that there is none, and its size is overstated, by up to 0.33 eV, since in the slab's own method, which has no spin–orbit coupling, that band begins to fill so much later", "a bond in the sheet has changed by over 10%, so the barriers only say where the free sheet's edges would lie"]}, "run_times": ["starting structure from the learned potential PET-MAD, 2 runs (91 to 107 atoms): 37 to 40 s each on 16 vCPUs (Intel Xeon).", "r²SCAN+rVV10 relaxation in our DFT code (91 atoms): 693 s on 16 vCPUs (Intel Xeon).", "r²SCAN+rVV10 single point in our DFT code, 2 runs (91 to 107 atoms): 127 to 214 s each on 60 vCPUs (Intel Xeon).", "r²SCAN+rVV10 single points on the whole and its two parts in our DFT code (91 atoms): 207 s on 16 vCPUs (Intel Xeon).", "r²SCAN+rVV10 relaxation in our DFT code (107 atoms): 428 s on 60 vCPUs (Intel Xeon).", "r²SCAN+rVV10 single points on the whole and its two parts in our DFT code (107 atoms): 193 s on 60 vCPUs (Intel Xeon)."]}